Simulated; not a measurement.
{"formula": "Sn(SeO3)2", "space_group": "P2_1/c", "property": "surface energy and band edges", "of": {"face": "(0 1 1)", "termination": "O, with Se at 0.95 Å and O at 1.68 Å beneath it as cut"}, "method": {"name": "r²SCAN on a slab, with HSE06 for the band edges that are marked so", "program": "dft", "known_error": "In our tests on ten faces, ionisation energies were on average 0.4 eV off in HSE06 and 0.8 in r²SCAN, and up to 1.1 and 1.7 too low (MgO), and seven faces' affinities 0.3 and 0.4 eV off on average, and up to 0.9 and 1.2; the surface energy is untested."}, "notes": ["The band edges are the crystal's own, and leave out the face's states in the gap.", "The cut isn't flat, but goes round some atoms.", "The cut breaks 3.8 Sn–O (2.05 Å) bonds per nm², for the two new faces together.", "The slab is bare and stoichiometric. A learned potential (PET-OMat) chose its cut and starting positions, from which r²SCAN relaxed it, with its middle held. A reconstruction may have been missed.", "The values leave out spin–orbit coupling.", "The remaining notes are on the crystal's structure and ground state.", "The gap in r²SCAN is typically 20 to 30% too narrow, by our tests."], "caution": "Some of these results are doubtful; see the notes after them.", "values": {"surface_energy_J_per_m2": 0.62, "ionisation_energy_eV": 8.18, "electron_affinity_eV": 4.18, "ionisation_energy_hse06_eV": 8.83, "electron_affinity_hse06_eV": 3.88, "gap_at_face_eV": 2.56, "filled_surface_states_above_valence_top_eV": 1.04, "empty_surface_states_below_conduction_bottom_eV": 0.41, "tensile_surface_stress_averaged_over_directions_N_per_m": 0.5, "outer_atoms_move_out_from_slab_middle_A": {"O": -0.33}}, "structure": {"cell": {"a": 4.811, "b": 8.594, "c": 7.036, "beta": 111.43}, "sites": [["Sn", "2a", 0, 0, 0], ["Se", "4e", 0.3616, 0.1509, 0.6883], ["O", "4e", 0.0827, 0.0646, 0.7433], ["O", "4e", 0.2782, 0.1567, 0.1984], ["O", "4e", 0.3493, 0.6538, 0.5794]], "relaxed_in": "r²SCAN", "starting_structure": "a calculated one from the Materials Project", "slab": {"atoms": 54, "thickness_A": 15.6, "surface_cell": {"a": 4.81, "b": 11.03, "gamma": 78.3}}}, "ground_state": {"method": "r²SCAN", "program": "dft", "energy_above_hull_meV_per_atom": 0, "magnetic_order": "none"}, "notes_on_the_results": {"notes": ["The surface energy isn't converged with thickness: a thinner slab gives 0.68 J/m².", "The gap at the face isn't converged with thickness: a thinner slab's is at most 2.05 eV."]}, "run_times": {"this_property": ["The learned potential PET-OMat, first guess at the structure, which DFT may not use (18 atoms): 9 s on 4 vCPUs (Intel Xeon).", "The learned potential PET-OMat, screening and relaxations of candidate slabs, 5 runs: from 1.8 min (at most 128 atoms, 1 face) to 18 min (at most 128 atoms, 13 faces) on 16 vCPUs (AMD EPYC), summing to 33 min.", "r²SCAN relaxation in a fixed cell, 8 runs (cell with vacuum): from 23 s (36 atoms, 8 k-points, 6 steps) to 3.2 min (108 atoms, 4 k-points, 11 steps) on 16 vCPUs (AMD EPYC), summing to 9.7 min.", "r²SCAN single point, 10 runs (cell with vacuum): from 15 s (36 atoms, 10 k-points) to 62 s (108 atoms, 9 k-points) on 16 vCPUs (AMD EPYC), summing to 5.0 min.", "r²SCAN single point, 4 runs: from 23 s (18 atoms, 60 k-points) to 71 s (36 atoms, 6 k-points, cell with vacuum) on 4 vCPUs (AMD EPYC), summing to 2.5 min.", "r²SCAN single point with band energies, 4 runs (cell with vacuum): from 41 s (54 atoms, 10 k-points, bands at 22 k-points) to 2.5 min (108 atoms, 9 k-points, bands at 14 k-points) on 16 vCPUs (AMD EPYC), summing to 6.5 min.", "r²SCAN single point with band energies, 2 runs (18 atoms, bands at 1 k-point): 22 s (24 k-points) and 26 s (45 k-points) on 4 vCPUs (AMD EPYC).", "HSE06 single point with band energies (18 atoms, 24 k-points, bands at 2 k-points): 33 s on 16 vCPUs (AMD EPYC).", "HSE06 single point, 2 runs (36 atoms, 6 k-points, cell with vacuum): 6.2 to 14 min each on 16 vCPUs (AMD EPYC).", "HSE06 single point (72 atoms, 4 k-points, cell with vacuum): 23 min on 32 vCPUs (AMD EPYC).", "Together these used 32 vCPU-hours.", "These runs were for 4 cuts of its faces together."]}}